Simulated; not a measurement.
{"property": "adsorption energy", "adsorbate": "SiMe4", "adsorbate_name": "tetramethylsilane", "adsorbate_formula": "C4H12Si", "surface": "TiN(111), with a full layer of NH in the places of the next N", "series": ["Adsorption of trimethylsilyl compounds, Me3SiX, on TiN(111), with a full layer of NH in the places of the next N, changing the group X", "Adsorption of the methylchlorosilanes on TiN(111), with a full layer of NH in the places of the next N, changing the number of Cl", "Adsorption of the methylsilanes on TiN(111), with a full layer of NH in the places of the next N, changing the number of methyl groups", "Adsorption of the compounds SiX4 on TiN(111), with a full layer of NH in the places of the next N, changing the ligands", "Adsorption of SiMe4 on NHx-ended nitrides, changing the nitride", "Adsorption of SiMe4 on TiN(111), changing how the surface is ended"], "definition": "The energy of the slab with one adsorbate, less those of the relaxed clean slab and the free adsorbate, so that a negative one means binding. It has no zero-point, thermal or spin–orbit term.", "method": "Plane-wave PAW DFT, with a dipole correction and Gaussian smearing of 0.2 eV, extrapolated to none. r²SCAN+rVV10 relaxed the slabs at a cutoff of 570 eV with a shifted 2×2 mesh, and their energies are single points with a shifted 3×3 mesh. rev-vdW-DF2 and vdW-DF2 each relaxed the lowest structure and its references again, with no search of its own (so a looser form may be lower in it) and with the slab scaled to its own lattice, at 510 eV (570 for vdW-DF2). The free adsorbate is in a box, at Γ with 0.01 eV of smearing, relaxed from a conformer that the learned potential OrbMol chose. The DFT code's cutoffs are the middle of a smooth edge, and its single points have its search for lower electronic states. The slab's runs have no spin.", "slab": "The slab was cut from the bulk crystal, with 7 atomic layers, of which 4 are Ti. The lowest 3 are held at the bulk's places. A held layer of O covers its back. Its cell has 48 Ti, 48 N, 12 H and 12 O, and one adsorbate on one side, which is 1.08 per nm².", "search": "The learned potential PET-MAD with D3 and another learned potential proposed poses from 240 starts and 48 further moves. DFT took a few steps in 10 trials, and went on to relax 4. The search was for the whole molecule, and didn't look for its reactions, whose products may lie much lower. Starts were put in contact, so a barrier may lie between the gas and a structure here.", "known_errors": "This sort of face wasn't checked against measurements. On others r²SCAN+rVV10 mostly bound small adsorbates too strongly, with mean errors of 23% for atoms, radicals and CO on bare metals, 31% for other molecules there and 41% on bare conducting compounds. Against the RPA on its own structures, on Cu, Ru, Mo and TiN, r²SCAN+rVV10 bound molecules more strongly by 0.42 eV on average (44%, in 38 cases), and atoms and radicals by 0.45 eV (12%, in 17). rev-vdW-DF2 did so by 21% and 13%. In 70 random cases, two searches that were at least as thorough as this one differed by over 0.05 eV in five (by up to 1.2 eV, or about 50%), and in a sixth only one of them found a minimum with the molecule whole. So a lower structure is missed in a few per cent or more. In 25 cases, 1.3 to 2 times the area moved the energy by 0.02 eV on average (1%), and 0.19 at most. On ten metallic faces two more held layers moved CO's and O's energies by 0.06 eV on average (2%), and by 0.13 at most.", "notes": ["The full, ordered layer is an idealised ending."], "adsorption_energy_eV": {"r²SCAN+rVV10": -0.46, "rev-vdW-DF2": -0.4, "vdW-DF2": -0.42}, "agreement": "The 3 functionals agree on the sign. They span 0.06 eV, or 13% of r²SCAN+rVV10's value.", "in_r²SCAN+rVV10": {"geometry": {"about": "A bond here is a distance within 0.4 Å of the sum of two covalent radii, or 0.3 Å with H.", "binding": "No atom of it is within bonding distance of the surface, and it has no ordinary hydrogen bond.", "pair_that_comes_nearest_to_a_bond_ang": {"adsorbate H to surface H": 2.1}, "height_of_its_lowest_C_over_the_outermost_N_ang": 3.32, "largest_move_in_the_slab_but_for_H_ang": {"Ti": 0.02}, "shortest_distance_to_its_periodic_images_ang": 6.15}, "parts_of_the_energy_eV": {"straining_the_slab": 0.01, "straining_the_adsorbate": 0.0, "between_its_periodic_images_without_the_slab": -0.01, "joining_the_two_in_those_shapes": -0.46}, "rVV10's_term_within_the_whole_eV": -0.34, "bader_charges_e": {"net_on_the_adsorbate's_atoms": 0.0}, "dipole_of_the_free_adsorbate_debye": 0.0, "work_function_clean_and_covered_eV": [2.49, 2.57], "other_relaxed_structures": [{"binding": "No atom of it is within bonding distance of the surface, and it has no ordinary hydrogen bond.", "energy_from_the_same_zero_eV": -0.43}], "structure": {"about": "In Å, from the slab's nearest atom, with z along the outward normal.", "cell_ang": [[10.347, 0.0, 0.0], [-5.174, 8.961, 0.0], [0.0, 0.0, 31.0]], "adsorbate": ["Si -1.74 -3.04 2.94", "C -0.86 -4.57 2.31", "H -1.35 -5.48 2.66", "H 0.18 -4.60 2.65", "H -0.85 -4.59 1.22", "C -1.74 -3.03 4.81", "H -0.72 -3.03 5.21", "H -2.24 -2.15 5.21", "H -2.25 -3.91 5.21", "C -0.86 -1.51 2.31", "H 0.18 -1.48 2.65", "H -1.35 -0.59 2.65", "H -0.86 -1.49 1.21", "C -3.51 -3.04 2.32", "H -4.05 -3.92 2.66", "H -3.53 -3.04 1.22", "H -4.06 -2.16 2.66"], "nearest_atoms_of_the_slab": ["H 0.00 0.00 0.00", "H 0.00 -6.08 0.00", "H -5.27 -3.04 0.00", "H 0.05 -3.04 0.00", "H -2.66 -4.60 0.00", "H -2.66 -1.48 0.00", "N -0.02 -6.02 -1.01", "N -0.02 -0.04 -1.01", "N -5.21 -3.03 -1.01", "N -0.02 -3.03 -1.01", "N -2.61 -1.54 -1.01", "N -2.61 -4.53 -1.01", "H 2.55 -1.54 0.01", "H 2.55 -4.54 0.01", "H -2.62 1.44 0.01", "H -5.21 -0.06 0.01", "H -2.61 -7.52 0.01", "H -5.21 -6.02 0.01", "Ti -1.74 -6.02 -2.08", "Ti 0.84 -1.53 -2.08", "Ti -4.34 -4.52 -2.08", "Ti -1.74 -0.04 -2.08", "Ti 0.84 -4.53 -2.08", "Ti -4.34 -1.54 -2.08", "Ti -1.75 -3.03 -2.06"]}}, "as_the_other_functionals_relaxed_it": {"rev-vdW-DF2": {"lattice_longer_by_percent": 0.1, "distance_from_its_H_to_H_ang": 2.13}, "vdW-DF2": {"lattice_longer_by_percent": 2.5, "distance_from_its_H_to_H_ang": 2.23}}, "orbital_levels_from_the_vacuum_eV": {"about": "An empty level within 1.2 eV of the vacuum is left out.", "r²SCAN+rVV10": {"free_adsorbate": {"highest_filled": -7.26}}}, "runs_below": "They are those on the slab with its adsorbate, and any that ran out of memory. The references' had like inputs, and are left out with their warnings. The first steps were stopped after six on purpose, which the DFT code can call a failure.", "run_times": ["relaxations with a learned potential, and not DFT (137 atoms): 36 s on one shared H100.", "search for poses with the learned potential PET-MAD-S 1.6.0 and D3 (137 atoms): 1,878 s on 16 vCPUs (AMD EPYC).", "r²SCAN+rVV10 first steps from several poses in the DFT code, 3 runs (137 atoms): 579 to 1,442 s each on 8 vCPUs (AMD EPYC).", "r²SCAN+rVV10 relaxation, 2 runs (137 atoms): 141 to 161 s each on 8 vCPUs (AMD EPYC).", "run in the DFT code that needed more memory, 2 runs: 398 to 1,024 s each on 8 vCPUs (AMD EPYC, Intel Xeon).", "r²SCAN+rVV10 single point (137 atoms): 413 s on 16 vCPUs (AMD EPYC).", "r²SCAN+rVV10 single point, 3 runs (137 atoms): 499 to 965 s each on 8 vCPUs (AMD EPYC).", "rev-vdW-DF2 relaxation (137 atoms): 727 s on 8 vCPUs (AMD EPYC).", "rev-vdW-DF2 single point (137 atoms): 118 s on 8 vCPUs (AMD EPYC).", "vdW-DF2 relaxation (137 atoms): 249 s on 8 vCPUs (AMD EPYC).", "vdW-DF2 single point (137 atoms): 72 s on 16 vCPUs (AMD EPYC)."]}